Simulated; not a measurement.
{"formula": "CaMnCoGe2", "space_group": "I-4m2", "property": "plasma frequency and Fermi velocity", "method": {"name": "r²SCAN", "program": "The DFT code and BoltzTraP2 26.3.1", "known_error": "In our tests on 28 metals, its plasma frequencies missed the measured ones by 13% in the median and were mostly too high, most of all in the magnets Fe and FeSn, at 1.7 and 2.6 times the measured."}, "notes": ["BoltzTraP2 interpolated the bands from 210 irreducible k-points. The sums over the Fermi surface are at 300 K, without spin–orbit coupling. The plasma frequency is Drude's, unscreened. All electrons are taken to have one mean free path λ, which isn't calculated. Correlations that make electrons heavier are left out.", "These are the figures of the magnetic order that is given, and can change much with that order.", "The remaining notes are on the crystal's structure and ground state.", "r²SCAN puts the magnetic metals Cr, Fe and Co too low in energy beside many of their compounds, so one that has been made can seem unstable, most of all where that element is among its competing phases.", "r²SCAN can give a metal moments that are too large, or that the real one lacks, and can choose the wrong order."], "values": {"plasma_frequency_eV": 2.88, "rms_fermi_velocity_1e5_m_per_s": 4.14, "resistivity_times_mean_free_path_1e-16_ohm_m2": 25.4, "lowest_plasma_frequency_eV": 2.86, "highest_plasma_frequency_eV": 2.93, "resistivity_times_mean_free_path_along_best_axis_1e-16_ohm_m2": 25.4, "resistivity_times_mean_free_path_along_worst_axis_1e-16_ohm_m2": 25.5, "spin_polarisation_of_current_percent": 44}, "structure": {"cell": {"a": 4.064, "c": 10.492}, "sites": [["Ca", "2a", 0, 0, 0], ["Mn", "2c", 0, 0.5, 0.25], ["Co", "2d", 0, 0.5, 0.75], ["Ge", "4e", 0, 0, 0.376]], "relaxed_in": "r²SCAN", "starting_structure": "a calculated one from the Alexandria database"}, "ground_state": {"method": "r²SCAN", "program": "dft", "energy_above_hull_meV_per_atom": 48, "magnetic_order": "ferrimagnetic"}, "notes_on_the_results": {"notes": ["The plasma frequency is 2.86 eV in the ab plane and 2.93 along c, with a root mean square of 2.88.", "The resistivity times λ is 25.4 × 10⁻¹⁶ Ω m² in the ab plane and 25.5 along c, with a harmonic mean of 25.4.", "The mean plasma frequency is 2.44 eV for the majority spin and 1.53 eV for the minority spin, which add in squares. In these sums the two spins have 0.17 and 0.15 states per eV and atom, with root-mean-square velocities of 4.79 and 3.23 × 10⁵ m/s. With one relaxation time, the current's spin polarisation is 44%, in favour of the majority spin."]}, "run_times": {"this_property": ["r²SCAN single point with band energies (5 atoms, 972 k-points, bands at 89 k-points, spin-polarised): 28 s on 4 vCPUs (AMD EPYC).", "r²SCAN single point with band energies, 2 runs (5 atoms, 972 k-points, spin-polarised): 16 s (bands at 210 k-points) and 24 s (bands at 320 k-points) on 16 vCPUs (AMD EPYC).", "BoltzTraP2, band interpolation and Boltzmann transport, 2 runs (5 atoms, 7 bands): 4 s (89 irreducible k-points) and 6 s (210 irreducible k-points) on 4 vCPUs (AMD EPYC).", "Together these used 13 vCPU-minutes."]}}